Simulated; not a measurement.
{"formula": "Y3Ge4", "space_group": "Cmcm", "property": "electron–phonon coupling and superconductivity", "method": {"name": "An attempt at harmonic phonons and their coupling to the electrons by linear response in r²SCAN, without spin–orbit coupling", "program": "dft", "known_error": "In our tests, several metals that have been made had an imaginary phonon in PBEsol, and of the 48 that didn't, three had one in r²SCAN."}, "values": {"electron_phonon_coupling_lambda": null, "superconducting_temperature_K": null}, "structure": {"cell": {"a": 4.076, "b": 10.673, "c": 14.266}, "sites": [["Y", "4c", 0, 0.0459, 0.25], ["Y", "8f", 0, 0.3308, 0.0966], ["Ge", "4a", 0, 0, 0], ["Ge", "4c", 0, 0.7729, 0.25], ["Ge", "8f", 0, 0.3797, 0.6091]], "relaxed_in": "r²SCAN", "starting_structure": "a calculated one from the Materials Project"}, "ground_state": {"method": "r²SCAN", "program": "dft", "energy_above_hull_meV_per_atom": 1, "magnetic_order": "none"}, "notes_on_the_results": {"notes": ["No value is given. In r²SCAN it has an imaginary harmonic phonon, of 3.5i meV at q = (0.33, 0.33, 0) in the reciprocal axes of the cell that is given. The crystal may distort, or be held by its atoms' own motion, or the functional may be wrong. A mode this small can also come from too few k-points. In that phonon, Ge has 99% of the atoms' mean square displacement. That displacement is 54% along c and 42% along b. Of the mean square motion between Ge and its nearest neighbours (Ge and Y), 20% is along the bonds and the rest across them. The run stops at the first phonon past about 2.5i meV, so any that it hadn't reached may be more strongly imaginary."]}, "run_times": {"this_property": ["r²SCAN single point (14 atoms, 40 k-points): 11 s on 4 vCPUs (AMD EPYC).", "r²SCAN single point (14 atoms, 288 k-points): 9 s on 16 vCPUs (AMD EPYC).", "r²SCAN relaxation (14 atoms, 180 k-points, 3 steps): 16 s on 16 vCPUs (AMD EPYC).", "r²SCAN DFPT electron–phonon coupling with its ground state, Boltzmann resistivity and Eliashberg equations, stopped early after an imaginary phonon (14 atoms, 243 k-points, 9-point q-mesh): 94 min on 60 vCPUs (Intel Xeon).", "Together these used 94 vCPU-hours."]}}